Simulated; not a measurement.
{"formula": "V6O5F19", "space_group": "Cm", "property": "Bader charges", "method": {"name": "r²SCAN+U+rVV10 (U = 1 eV on V), with Bader's analysis of the density", "program": "our DFT code", "known_error": "In our tests on over 100 crystals, our DFT code's and VASP's mean charges of an element differed by 0.01 e in the median, and by about 0.3 e at most, in perchlorates, where our DFT code's match a calculation with all the electrons."}, "notes": ["Sites are numbered by element in the order of the structure's list, and are given only where an element's atoms differ by 0.05 e or more.", "A Bader charge is not an oxidation state: in a salt it's usually smaller, and in an alloy it also counts how the atoms share the space.", "Our own script averages the atoms' charges, and gives any maximum of the density on a bond between two like atoms of a non-metal or metalloid to those atoms.", "The remaining notes are on the crystal's structure and ground state.", "In our tests on five chlorides and bromides, the gap in r²SCAN with a U was up to 1.5 eV too narrow. We have tested no fluoride, whose gap may be several eV too narrow.", "r²SCAN+U+rVV10 can choose the wrong magnetic order, or give one to a crystal that really has none.", "A U can give moments to a compound with one d electron that really has none, as it does the metal SrVO₃, and VO₂, whose ions really pair."], "values": {"mean_charges_e": {"V": 2.49, "O": -0.78, "F": -0.58}, "charges_of_unlike_sites_e": {"V1": 2.43, "V2": 2.51, "V3": 2.5, "V4": 2.5, "F1": -0.67, "F2": -0.67, "F3": -0.64, "F4": -0.55, "F5": -0.55, "F6": -0.55, "F7": -0.55, "F8": -0.55, "F9": -0.55, "F10": -0.62, "F11": -0.6}, "mean_basin_volumes_Å3": {"V": 6.4, "O": 13.4, "F": 13.2}}, "structure": {"cell": {"a": 5.469, "b": 23.8, "c": 5.479, "beta": 91.06}, "sites": [["V", "2a", 0, 0, 0], ["V", "2a", 0.4745, 0, 0.5254], ["V", "4b", 0.0445, 0.1667, 0.544], ["V", "4b", 0.4935, 0.1667, 0.0471], ["O", "2a", 0.269, 0, 0.7275], ["O", "4b", 0.2508, 0.1664, 0.7552], ["O", "4b", 0.2924, 0.1665, 0.2548], ["F", "2a", 0.2608, 0, 0.2423], ["F", "2a", 0.751, 0, 0.7349], ["F", "2a", 0.7695, 0, 0.2287], ["F", "4b", 0.0175, 0.2631, 0.962], ["F", "4b", 0.0215, 0.4035, 0.964], ["F", "4b", 0.0228, 0.072, 0.9634], ["F", "4b", 0.0236, 0.0964, 0.4597], ["F", "4b", 0.0238, 0.4292, 0.4678], ["F", "4b", 0.028, 0.2371, 0.4603], ["F", "4b", 0.2729, 0.3328, 0.2145], ["F", "4b", 0.2729, 0.333, 0.7098]], "relaxed_in": "r²SCAN+U+rVV10 (U = 1 eV on V)", "starting_structure": "a calculated one from the Materials Project"}, "ground_state": {"method": "r²SCAN+U+rVV10", "program": "our DFT code", "energy_above_hull_meV_per_atom": 15, "magnetic_order": "antiferromagnetic"}, "notes_on_the_results": {"notes": ["The remaining notes are on the crystal's structure and ground state.", "The crystal's relaxation began in space group P1 with 30 atoms in the primitive cell, and ended within 0.03 Å of the higher symmetry of space group Cm."]}, "run_times": {"this_property": ["Our DFT code, r²SCAN+U+rVV10 single point with Bader charges (60 atoms, 64 k-points, spin-polarised): 11 min on 16 vCPUs (AMD EPYC)."]}}